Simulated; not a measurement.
{"step": "CHNH* → HCN* + H*", "face": "γ-TiAl(110)", "about": "Part of a network of reactions for the thermal atomic layer deposition of TiAl on itself. The slab was cut from the crystal at rev-vdW-DF2's lattice (a = 2.808, c = 4.064 Å), and is 8.4 Å thick, with its lowest 57% of atoms held and Al outermost. Its indices are those of the usual four-atom cell, whose a is √2 times that one. In rev-vdW-DF2 it had the lowest surface energy, by only 1 to 3%, of 8 endings of 5 low-index faces that aren't polar, each in its smallest cell, at chemical potentials midway between those of the film's equilibria with its two neighbouring solids. In rev-vdW-DF2's tests of this slab with Cl, CO and an adatom, a finer k-mesh than the energies' moved an energy of adsorption by up to 0.02 eV (1.3%), a wider cell (where the site was the same) by 0.02 eV (1.4%), and more held layers by 0.09 eV (6.0%), where the percentages are of those energies' mean size. The film is taken to be this form of the crystal, though it may grow in another, or be amorphous. The clean slab has no moment in rev-vdW-DF2, but r²SCAN+rVV10 has a magnetic state that is 5 meV an atom lower, which isn't used.", "method": "Plane-wave PAW DFT in our DFT code. rev-vdW-DF2 made the structures and vibrations, from starts that learned potentials proposed, and r²SCAN+rVV10, optB88-vdW and RPBE are single points on those structures. optB88-vdW is close kin to rev-vdW-DF2, so their agreement shows little, and RPBE has no dispersion, so it binds large fragments too weakly. A star marks what is adsorbed. Each fragment is alone in its cell on a clean face, where a film that grows is crowded and rough. Energies are electronic, with no zero-point energy unless they say so. The slab is Al48Ti36, with its lowest 48 atoms held, in a cell of 1.37 nm² by 22.5 Å, with a dipole correction. Its k-mesh is 2×2 shifted for structures and 3×3 for energies, which are extrapolated from a Gaussian smearing of 0.2 eV. Each energy had a search for lower electronic states. rev-vdW-DF2's also tested for a magnet, and the other methods have spin only where it found one. Wavenumbers are with the slab held still, so by the reduced mass the stretch of a bond to one of its atoms is too low, by up to about half where that atom is much the lighter. Reactants and products are each at their lowest found, and apart, from runs that aren't among those timed here. Atoms count as bonded within 1.22 times the sum of their covalent radii plus 0.1 Å, and hollows of different stacking aren't told apart.", "search": "The learned potential PET-MAD began 18 scans and 40 guesses with the bonds half made, and refined the lowest, which it also tried at 24 other places. Another learned potential climbed from 32 copies of the lowest tops. DFT tried 2 of the lowest paths, and a lower one may exist. Moves between sites and conformers are taken to be faster than the step. One calculator jumped between all these structures, which is the likely cause of any warning on its trajectory's energy.", "known_errors": ["Against 15 barriers of small molecules on Ru, Rh, Ir and NiAl, derived from measurements (three are those of functionals that match molecular beams, one of them RPBE), the mean absolute error was 0.41 eV (46% of the mean size) in rev-vdW-DF2, 0.50 (55%) in r²SCAN+rVV10, 0.35 (39%) in optB88-vdW and 0.16 (18%) in RPBE. On average rev-vdW-DF2 put the 7 from the gas 0.56 eV (77%) too low, the 5 splittings on the surface 0.29 eV (31%) too low and the 3 recombinations 0.28 eV (22%) too high. In rev-vdW-DF2, 29 differences between them of over 0.2 eV (0.87 on average) were 58% off, and 86% had the right sign. So rev-vdW-DF2 missed our pass mark (0.2 eV and 25%, with differences under 50% off and 85% right in sign). RPBE met it. Trends between faces are barely tested. No measured case had a halogen, a precursor or a large ligand, or was on Mo or a silicide.", "A random 162 steps were searched again on PET-MAD alone, about three times as hard and from another seed. In rev-vdW-DF2 its top was over 0.1 eV lower (about 14% of a typical barrier) in 24, and that much higher in 11. Only 10 of the lower ones were converged saddles that lead to the products, and those were at most 0.5 eV lower.", "As a test of the program alone, VASP made r²SCAN+rVV10 single points on the same structures for 1099 steps of smaller fragments without spin. Its barriers differed from our DFT code's by a mean 0.004 eV (0.6% of their mean size), and by at most 0.03."], "outcome": "The top is a saddle that was converged on DFT's forces, with a negative curvature along its mode. DFT relaxations from its two sides gave the structures before and after it. Those could stop at 0.05 eV/Å, so either may be a shelf and no true minimum.", "top_above_the_reactants_eV": {"rev-vdW-DF2": 0.45, "r²SCAN+rVV10": 0.53, "optB88-vdW": 0.45, "RPBE": 0.5, "range": "0.08 eV, 17% of their mean size (0.08 eV without RPBE)"}, "reaction_energy_eV": {"rev-vdW-DF2": -0.81, "r²SCAN+rVV10": -0.82, "optB88-vdW": -0.86, "RPBE": -0.72, "range": "0.14 eV, 17% of their mean size (0.05 eV without RPBE)", "signs": "agree"}, "rates": {"about": "By transition-state theory, at kT/h over the highest in free energy of the top and the two sides, with no tunnelling, diffusion or count of equivalent paths. Where two fragments meet, a constant is per site, and is to be multiplied by both coverages. The adsorbate's atoms vibrate harmonically on a rigid slab, with imaginary modes and those under 50 cm⁻¹ raised to that, which understates the entropy of what is loosely bound.", "°C": [200, 300, 400], "forward": {"rev-vdW-DF2_zero_point_change_to_the_top_eV": -0.15, "rev-vdW-DF2_prefactor_over_the_top_at_300_°C_per_s": "1.1e+13", "log10_rate_constant_per_s": {"rev-vdW-DF2": [9.8, 10.4, 10.9], "r²SCAN+rVV10": [9.0, 9.8, 10.3], "optB88-vdW": [9.8, 10.4, 10.9], "RPBE": [9.3, 10.0, 10.5], "range": [0.8, 0.6, 0.6], "range_without_RPBE": [0.8, 0.6, 0.6]}}, "backward": {"rev-vdW-DF2_zero_point_change_to_the_top_eV": -0.03, "rev-vdW-DF2_prefactor_over_the_top_at_300_°C_per_s": "9.1e+12", "log10_rate_constant_per_s": {"rev-vdW-DF2": [-0.2, 2.1, 3.8], "r²SCAN+rVV10": [-1.1, 1.4, 3.1], "optB88-vdW": [-0.8, 1.7, 3.4], "RPBE": [0.2, 2.5, 4.1], "range": [1.3, 1.1, 1.0], "range_without_RPBE": [0.9, 0.7, 0.7]}}}, "in_rev-vdW-DF2": {"apart": {"CHNH*": "C to 1 Al and 2 Ti; H to 1 Ti; N to 1 Al and 1 Ti", "HCN*": "C to 2 Al and 1 Ti; N to 1 Al and 2 Ti", "H*": "H to 1 Al and 2 Ti"}, "along_the_path": {"before": {"eV_against_the_top_on_the_structures_mesh": -0.27, "parting_N3–H4_Å": 1.07, "bonded": "C to 2 Al and 1 Ti; N to 1 Al and 2 Ti; H to 1 Ti"}, "top": {"eV_against_the_top_on_the_structures_mesh": 0.0, "parting_N3–H4_Å": 1.38, "bonded": "C to 2 Al and 1 Ti; N to 1 Al and 2 Ti; H to 1 Ti"}, "after": {"eV_against_the_top_on_the_structures_mesh": -1.26, "parting_N3–H4_Å": 2.79, "bonded": "C to 2 Al and 1 Ti; N to 1 Al and 2 Ti; H to 1 Al and 2 Ti"}}, "at_the_top": {"bonds_to_the_slab_Å": {"C1–Al(s)": [2.0, 2.42], "C1–Ti(s)": [2.34], "N3–Al(s)": [1.99], "N3–Ti(s)": [2.12, 2.15], "H4–Ti(s)": [1.83]}, "own_bonds_Å": {"C1–H2": 1.1, "C1–N3": 1.42}, "bader_charge_e": -2.37, "bader_charges_e": {"C1": -0.74, "H2": 0.02, "N3": -1.5, "H4": -0.14}, "work_function_eV": {"clean": 4.29, "with_it": 4.12}, "d_band_centre_of_the_bonded_atoms_when_clean_eV": 1.13, "largest_move_of_a_slab_atom_Å": 0.63, "wavenumbers_cm-1": "1216i 238 344 362 470 504 763 782 1035 1185 1488 2961", "structure_Å": "C1 0.00 0.00 0.87; H2 0.30 -0.52 1.79; N3 0.98 0.86 0.32; H4 0.40 2.11 0.43; Ti(s) 0.83 -0.55 -1.25; Al(s) -1.16 -1.92 -0.05; Al(s) -1.76 0.79 0.33; Ti(s) 0.84 2.22 -1.35; Al(s) 2.96 0.82 0.16"}}, "run_times": ["a search for a fragment's poses with the learned potential PET-MAD (88 atoms): 203 s on 16 vCPUs (Intel Xeon).", "a search for a step's saddles with the learned potential PET-MAD (88 atoms): 598 s on 16 vCPUs (Intel Xeon).", "rev-vdW-DF2 search for a saddle and its ends in our DFT code, with the learned potential PET-MAD choosing the steps (88 atoms): 606 s on 16 vCPUs (Intel Xeon).", "rev-vdW-DF2 relaxation of a slab in our DFT code (84 atoms): 24 s on 16 vCPUs (AMD EPYC).", "rev-vdW-DF2 single point on a slab in our DFT code, with a search for lower electronic states, 3 runs (84 to 88 atoms): 16 to 338 s each on 16 vCPUs (AMD EPYC).", "r²SCAN+rVV10 single point on a slab in our DFT code, with a search for lower electronic states, 2 runs (84 to 88 atoms): 80 to 151 s each on 16 vCPUs (AMD EPYC).", "optB88-vdW single point on a slab in our DFT code, with a search for lower electronic states, 2 runs (84 to 88 atoms): 35 to 171 s each on 16 vCPUs (AMD EPYC, Intel Xeon).", "RPBE single point on a slab in our DFT code, with a search for lower electronic states, 2 runs (84 to 88 atoms): 23 to 28 s each on 16 vCPUs (AMD EPYC).", "searches for saddles and their ends with a learned potential, and not DFT (88 atoms): 16 s on one shared H100.", "rev-vdW-DF2 force constants of an adsorbate by finite differences in our DFT code (88 atoms): 286 s on 16 vCPUs (AMD EPYC)."]}